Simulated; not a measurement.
{"formula": "RbTl3I4", "space_group": "Cmmm", "property": "relaxed structure and formation energy", "method": {"name": "r²SCAN+rVV10", "program": "our DFT code"}, "notes": ["A learned potential took the relaxation's first steps, and DFT finished it. No distortion of lower symmetry was looked for, except any that an order of spins or orbitals brings, so the crystal may be unstable against one.", "The values with spin–orbit coupling rest on a further run, with no atom moved. All the others leave it out. In our tests on six compounds, our DFT code and VASP differed by 0.01 eV per atom on average in the coupling's effect on the formation energy.", "The hull is built from a list of measured and predicted phases of these elements, in the same method. Most of those were relaxed by a learned potential and then loosely by DFT, which in a few left the potential's cell as it was.", "Without spin–orbit coupling, which lowers free atoms of Tl, Pb, Bi and Po, the cohesive energy is too high.", "A label such as Tl1 counts that element's sites, in the structure's order.", "The formation energy is relative to bcc Rb, hcp Tl and solid I₂.", "Our list of phases has no other structure of this formula, so none was compared.", "Without spin–orbit coupling, the gap in r²SCAN+rVV10 of a halide of Tl or Pb is typically about 10% too narrow.", "With spin–orbit coupling a gap in r²SCAN+rVV10 is usually too narrow, so it needn't be nearer the real one than the gap without."], "structure": {"cell": {"a": 9.972, "b": 14.081, "c": 4.973}, "sites": [["Rb", "2a", 0, 0, 0], ["Tl", "2b", 0.5, 0, 0], ["Tl", "4f", 0.25, 0.25, 0.5], ["I", "4h", 0.2572, 0, 0.5], ["I", "4i", 0, 0.2534, 0]], "relaxed_in": "r²SCAN+rVV10", "before_relaxation": {"source": "a calculated one from the Alexandria database", "space_group": "Cmmm", "cell": {"a": 10.168, "b": 14.365, "c": 5.081}, "sites": [["Rb", "2a", 0, 0, 0], ["Tl", "2b", 0.5, 0, 0], ["Tl", "4f", 0.25, 0.25, 0.5], ["I", "4h", 0.2564, 0, 0.5], ["I", "4i", 0, 0.253, 0]]}}, "values": {"formation_energy_eV_per_atom": -0.949, "energy_above_hull_meV_per_atom": 21, "cohesive_energy_eV_per_atom": 2.66, "band_gap_eV": 2.59, "gap_is_direct": true, "least_direct_gap_eV": 2.59, "density_g_per_cm3": 5.74, "volume_Å3_per_atom": 43.65, "magnetic_order": "none", "formation_energy_with_spin_orbit_eV_per_atom": -0.882, "band_gap_with_spin_orbit_eV": 2.11, "least_direct_gap_with_spin_orbit_eV": 2.11, "dimensions_of_bonding": 3, "is_polar": false, "nearest_neighbours_Å": {"Tl–I": 3.47, "Rb–I": 3.57}, "neighbours": {"Rb": "6 I at 3.57 Å [RbI₆ octahedron]", "Tl1": "6 I at 3.47 Å [TlI₆ octahedron]", "Tl2": "6 I at 3.52 Å [TlI₆ octahedron]", "I1": "4 Tl (2 at 3.47 and 2 at 3.52 Å) and 2 Rb at 3.57 Å", "I2": "5 Tl (1 at 3.47 and 4 at 3.52 Å) and 1 Rb at 3.57 Å"}, "lowest_mixture_of_other_formulas": [{"formula": "TlI", "space_group": "Cmcm", "share_of_atoms": 0.75, "formation_energy_eV_per_atom": -0.724, "structure_is_from": "the Materials Project"}, {"formula": "RbI", "space_group": "Fm-3m", "share_of_atoms": 0.25, "formation_energy_eV_per_atom": -1.71, "structure_is_from": "the Materials Project"}], "energy_above_that_mixture_meV_per_atom": 21}, "notes_on_the_results": {"notes": ["Through its 6 I, Tl1 shares edges with 10 Tl. Through its 6 I, Tl2 shares edges with 8 Tl, and corners with 6 Tl (Tl–I–Tl 178°). That count leaves out Rb.", "The relaxed crystal is itself among the listed phases, one from Alexandria.", "No moments survive from a start with parallel spins.", "The band gap is direct, at the zone-boundary point k = (0, 1, 0.5). The valence bands are as high at Γ, to within 0.01 eV. Here k is in the reciprocal axes of the conventional cell."], "on_the_method": {"known_error": "On compounds with a large volume per atom in our tests, it missed measured formation enthalpies by 0.06 eV per atom and volumes by 1.7% on average. Its competing phases and elements may have used any of our builds. Put on one zero, their energies agreed within 0.13 meV per atom in nine of ten, but about one magnetic run in fifty ended in another state."}}, "run_times": {"relaxation_and_ground_state": ["The learned potential PET-MAD, first guess at the structure, which DFT may not use (8 atoms): 11 s on 4 vCPUs (Intel Xeon).", "Our DFT code, r²SCAN+rVV10 single point, 2 runs (8 atoms): 8 s (32 k-points, spin-polarised) and 8 s (16 k-points) on 4 vCPUs.", "Our DFT code, r²SCAN+rVV10 relaxation (8 atoms, 32 k-points, 5 steps): 14 s on 4 vCPUs (Intel Xeon).", "Our DFT code, r²SCAN+rVV10 relaxation (8 atoms, 120 k-points, 4 steps): 10 s on 16 vCPUs (Intel Xeon).", "Our DFT code, r²SCAN+rVV10 single point with band energies, 2 runs (8 atoms, 32 k-points): 10 s (bands at 45 k-points) and 10 s (bands at 8 k-points) on 4 vCPUs.", "Our DFT code, r²SCAN+rVV10+SOC single point with band energies, 2 runs (8 atoms, 16 k-points): 9 s (bands at 8 k-points) and 10 s (with a search for the band edges over many further k-points) on 16 vCPUs (Intel Xeon).", "Together these used 12 vCPU-minutes."]}}